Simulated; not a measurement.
{"material": "amorphous Ta₀.₇La₀.₃O₂.₂ on 4H-SiC", "family": "amorphous insulators on GaN and silicon carbide", "design": {"channel": "4H-SiC", "host": "Ta", "guest": "La", "share": 0.3, "nitrogen": 0}, "what": "one cell of amorphous Ta₀.₇La₀.₃O₂.₂", "formula": "La9Ta21O66", "method": "Quenched from the melt with the learned potential PET-MAD, which also gave the vibrations, and relaxed with its cell in r²SCAN (our DFT code). The gap with vibrations is from one snapshot, so its difference from the gap at rest is noisy. A gap is at Γ. It passes over one filled level for every 20 anions, and up to as many empty ones that are spread over fewer than ten atoms. The optical permittivity is from r²SCAN in VASP.", "check_against_measurements": {"summary": "Barriers for holes were compared with 18 photoemission values from three groups, mostly of simple oxides on GaN. A change of insulator within one group's values was 0.63 eV off, against 1.03 eV for predicting no change, but among the metal oxides alone it was hardly better than predicting no change. Barriers for electrons failed the same check (1.6 eV off, no better than no change), and oxynitrides, the interface's own dipole and the other properties are unchecked.", "properties": {"barrier for holes": {"bar": "missed, with an error in a change of 0.63 eV, where 0.5 was allowed and predicting no change gives 1.03", "least_change_taken_as_resolved": "0.65 eV"}}, "failed": {"barrier for electrons": "an error in a change of 1.63 eV, against a bar of 0.50 and 1.60 for predicting no change"}}, "caveats": ["The hybrid's gaps of these glasses can miss those of real films by about 2 eV either way. Silica's is 9.9 eV against a measured 8.9 (Afanas'ev and Stesmans, 2000), and MgO's barriers on GaN are 2.3 eV for holes and 0.1 for electrons, against a measured 1.2 and 2.8 (Supardan and colleagues, 2019)."], "caution": "Some of these results are doubtful; see the notes after them.", "quench_ps": 13.8, "partly_crystallised": false, "density_g_cm3": 7.472, "optical_permittivity_zz": 4.165, "gap_ev": {"r2scan": 4.017, "hse06": 5.103, "dielectric_dependent_pbe0": 5.778, "dielectric_dependent_pbe0_with_vibrations": 5.411}, "cations": {"La": {"anions_around": 7.889, "median_bond_angstrom": 2.524}, "Ta": {"anions_around": 5.81, "median_bond_angstrom": 1.973}}, "largest_force_left_ev_angstrom": 0.029, "structure_from_learned_potential": {"lattice_angstrom": [[11.112, 0.0, 0.0], [0.0, 11.112, 0.0], [0.0, 0.0, 11.112]], "sites_fractional": [["O", 0.9685, 0.816, 0.2133], ["La", 0.9552, 0.2335, 0.4315], ["O", 0.7849, 0.4453, 0.1061], ["O", 0.2074, 0.9071, 0.7868], ["Ta", 0.2861, 0.2817, 0.5523], ["O", 0.2875, 0.9327, 0.2144], ["O", 0.7136, 0.3424, 0.7348], ["Ta", 0.9431, 0.7013, 0.6977], ["O", 0.9381, 0.541, 0.72], ["O", 0.9993, 0.5851, 0.1892], ["O", 0.7112, 0.1352, 0.463], ["O", 0.7855, 0.7463, 0.7541], ["O", 0.271, 0.398, 0.976], ["O", 0.6604, 0.9459, 0.1087], ["La", 0.8919, 0.709, 0.0243], ["Ta", 0.6497, 0.8421, 0.7149], ["O", 0.0949, 0.0943, 0.2537], ["O", 0.1162, 0.2444, 0.0782], ["Ta", 0.1684, 0.516, 0.9176], ["O", 0.9838, 0.0225, 0.4623], ["O", 0.4013, 0.8705, 0.9759], ["O", 0.1778, 0.2495, 0.412], ["Ta", 0.0782, 0.6964, 0.2931], ["Ta", 0.0472, 0.9303, 0.8598], ["Ta", 0.0022, 0.971, 0.3026], ["O", 0.5317, 0.967, 0.3393], ["O", 0.008, 0.3482, 0.2572], ["O", 0.4808, 0.8693, 0.7161], ["O", 0.1105, 0.8455, 0.3822], ["O", 0.8007, 0.3724, 0.3648], ["O", 0.8878, 0.9379, 0.9567], ["O", 0.0967, 0.3549, 0.835], ["Ta", 0.3897, 0.8842, 0.3476], ["La", 0.1468, 0.937, 0.5791], ["O", 0.1654, 0.4108, 0.5858], ["Ta", 0.8807, 0.4589, 0.2402], ["O", 0.6372, 0.8515, 0.8925], ["O", 0.6836, 0.689, 0.101], ["Ta", 0.487, 0.604, 0.5409], ["O", 0.0106, 0.5244, 0.9707], ["O", 0.4203, 0.257, 0.4605], ["O", 0.1166, 0.5924, 0.4206], ["O", 0.5628, 0.2052, 0.6722], ["O", 0.3328, 0.1682, 0.9184], ["Ta", 0.7359, 0.7066, 0.4247], ["O", 0.0802, 0.1028, 0.8724], ["O", 0.7307, 0.8579, 0.3603], ["O", 0.863, 0.7159, 0.533], ["Ta", 0.6262, 0.5274, 0.0144], ["Ta", 0.6875, 0.0417, 0.3221], ["Ta", 0.1761, 0.2345, 0.9264], ["O", 0.6188, 0.7346, 0.5706], ["O", 0.4157, 0.7265, 0.4017], ["O", 0.0137, 0.745, 0.8572], ["O", 0.8502, 0.0471, 0.2649], ["La", 0.3943, 0.5684, 0.2475], ["Ta", 0.1949, 0.2721, 0.2366], ["O", 0.2494, 0.1412, 0.6349], ["La", 0.4947, 0.2351, 0.0576], ["O", 0.2141, 0.5645, 0.7606], ["Ta", 0.742, 0.0495, 0.9685], ["La", 0.8808, 0.385, 0.8597], ["O", 0.3406, 0.2067, 0.1947], ["O", 0.5735, 0.4429, 0.5612], ["Ta", 0.5423, 0.3886, 0.7256], ["La", 0.4187, 0.068, 0.7581], ["O", 0.3533, 0.5071, 0.4765], ["La", 0.3613, 0.7222, 0.8104], ["Ta", 0.7369, 0.1702, 0.6677], ["Ta", 0.571, 0.8102, 0.0512], ["O", 0.8001, 0.128, 0.8168], ["O", 0.5006, 0.5683, 0.718], ["O", 0.1339, 0.8857, 0.0212], ["O", 0.2452, 0.4295, 0.2353], ["Ta", 0.2738, 0.8252, 0.0822], ["O", 0.6975, 0.9892, 0.6605], ["O", 0.3308, 0.9548, 0.481], ["Ta", 0.2024, 0.5751, 0.5749], ["O", 0.7782, 0.1815, 0.048], ["O", 0.4511, 0.7739, 0.1733], ["O", 0.8808, 0.2376, 0.6186], ["O", 0.8221, 0.609, 0.3181], ["La", 0.5944, 0.3337, 0.3776], ["O", 0.5458, 0.442, 0.1534], ["O", 0.9762, 0.9135, 0.7088], ["O", 0.5944, 0.5908, 0.3951], ["O", 0.5546, 0.4036, 0.9063], ["O", 0.0989, 0.7136, 0.6144], ["O", 0.2461, 0.6608, 0.988], ["O", 0.6173, 0.1692, 0.2395], ["O", 0.3809, 0.3397, 0.6991], ["O", 0.5792, 0.0944, 0.9203], ["O", 0.7553, 0.5541, 0.9111], ["O", 0.5086, 0.6446, 0.971], ["O", 0.2238, 0.704, 0.2121], ["O", 0.3364, 0.6867, 0.6034]]}, "structure_after_r2scan": {"lattice_angstrom": [[11.408, -0.113, -0.565], [-0.113, 10.272, -0.088], [-0.565, -0.088, 11.611]], "sites_fractional": [["O", 0.0023, 0.8222, 0.1763], ["La", 0.9927, 0.2691, 0.4912], ["O", 0.7249, 0.4295, 0.1816], ["O", 0.2347, 0.9248, 0.7698], ["Ta", 0.3115, 0.2839, 0.5219], ["O", 0.3498, 0.9741, 0.184], ["O", 0.7305, 0.3569, 0.7242], ["Ta", 0.9483, 0.7131, 0.7029], ["O", 0.9823, 0.5483, 0.7596], ["O", 0.9655, 0.5811, 0.196], ["O", 0.7151, 0.1425, 0.4844], ["O", 0.8024, 0.7444, 0.7759], ["O", 0.2536, 0.4395, 0.9657], ["O", 0.6382, 0.9549, 0.101], ["La", 0.8772, 0.7174, 0.009], ["Ta", 0.6485, 0.8251, 0.7265], ["O", 0.0855, 0.1001, 0.2219], ["O", 0.0577, 0.2807, 0.0594], ["Ta", 0.1265, 0.5516, 0.8848], ["O", 0.0231, 0.051, 0.4397], ["O", 0.4115, 0.8793, 0.9706], ["O", 0.1942, 0.2704, 0.3819], ["Ta", 0.0967, 0.6775, 0.2699], ["Ta", 0.0966, 0.9444, 0.8376], ["Ta", 0.9975, 0.9752, 0.2843], ["O", 0.5523, 0.9255, 0.3511], ["O", 0.9815, 0.3378, 0.2774], ["O", 0.4913, 0.8853, 0.7208], ["O", 0.0795, 0.8287, 0.372], ["O", 0.8194, 0.3922, 0.4129], ["O", 0.8444, 0.9376, 0.9843], ["O", 0.092, 0.3628, 0.8423], ["Ta", 0.3994, 0.8568, 0.3193], ["La", 0.1675, 0.923, 0.5484], ["O", 0.1585, 0.3931, 0.577], ["Ta", 0.8598, 0.4677, 0.2734], ["O", 0.6229, 0.8028, 0.8946], ["O", 0.6839, 0.6724, 0.1038], ["Ta", 0.4799, 0.6031, 0.5285], ["O", 0.0138, 0.5433, 0.9868], ["O", 0.4318, 0.2488, 0.4354], ["O", 0.1257, 0.5939, 0.4142], ["O", 0.576, 0.1951, 0.6778], ["O", 0.3189, 0.1678, 0.9299], ["Ta", 0.7371, 0.6971, 0.4518], ["O", 0.0805, 0.1215, 0.8699], ["O", 0.7629, 0.873, 0.4332], ["O", 0.8428, 0.6482, 0.5725], ["Ta", 0.6228, 0.4894, 0.0297], ["Ta", 0.6967, 0.0309, 0.3548], ["Ta", 0.182, 0.2621, 0.9603], ["O", 0.6153, 0.7361, 0.5769], ["O", 0.4102, 0.6908, 0.3883], ["O", 0.0453, 0.7554, 0.8623], ["O", 0.8357, 0.0261, 0.2723], ["La", 0.3509, 0.5283, 0.1354], ["Ta", 0.1369, 0.2987, 0.223], ["O", 0.2653, 0.1294, 0.5944], ["La", 0.4641, 0.1526, 0.0945], ["O", 0.2197, 0.5776, 0.747], ["Ta", 0.7335, 0.0692, 0.9821], ["La", 0.8908, 0.3436, 0.8981], ["O", 0.2734, 0.2692, 0.1345], ["O", 0.5654, 0.4417, 0.555], ["Ta", 0.5615, 0.3889, 0.7209], ["La", 0.4143, 0.095, 0.7682], ["O", 0.3421, 0.4833, 0.5039], ["La", 0.3837, 0.7124, 0.8082], ["Ta", 0.7456, 0.1649, 0.6737], ["Ta", 0.57, 0.7947, 0.0495], ["O", 0.7832, 0.1362, 0.8356], ["O", 0.5146, 0.5808, 0.7111], ["O", 0.1595, 0.9289, 0.0033], ["O", 0.175, 0.4849, 0.2202], ["Ta", 0.2881, 0.8442, 0.0674], ["O", 0.7161, 0.9725, 0.6743], ["O", 0.3152, 0.9352, 0.4212], ["Ta", 0.1995, 0.5743, 0.5742], ["O", 0.7949, 0.2154, 0.0517], ["O", 0.4517, 0.7544, 0.1594], ["O", 0.8975, 0.2156, 0.6485], ["O", 0.8248, 0.6384, 0.3359], ["La", 0.6087, 0.3458, 0.3758], ["O", 0.513, 0.39, 0.1222], ["O", 0.9924, 0.9093, 0.7005], ["O", 0.6013, 0.5881, 0.4004], ["O", 0.5665, 0.3927, 0.887], ["O", 0.0821, 0.7065, 0.6043], ["O", 0.2492, 0.6802, 0.9792], ["O", 0.6146, 0.1557, 0.2629], ["O", 0.3994, 0.3257, 0.682], ["O", 0.5683, 0.1065, 0.932], ["O", 0.7684, 0.5051, 0.9646], ["O", 0.4968, 0.6083, 0.9834], ["O", 0.2402, 0.7466, 0.2102], ["O", 0.3331, 0.7001, 0.5921]]}, "notes_on_the_results": {"known_limit": "Against 12 measured cases on GaN and SiC, ten of this method's conduction edges were within about 0.8 eV, as often high as low. MgO's was about 3 eV too low, and that of an oxide of Al and Ti 1.5 eV too high. So a change in the barrier for electrons between insulators was no better than predicting none. "}, "run_times": ["r²SCAN and HSE06 on the channel's crystal in our DFT code (8 atoms): 8 s on 16 vCPUs (Intel Xeon).", "melt, quench and vibrations of the glass with PET-MAD, 6 runs (96 atoms): 793 to 2,011 s each on 4 vCPUs (AMD EPYC, Intel Xeon).", "r²SCAN relaxation of the glass in our DFT code, 6 runs (96 atoms): 142 to 574 s each on 16 vCPUs (AMD EPYC, Intel Xeon).", "levels of the glass in our DFT code, once with HSE06 and twice with dielectric-dependent PBE0, 6 runs (96 atoms): 222 to 411 s each on 16 vCPUs (AMD EPYC, Intel Xeon).", "melt and quench of the insulator on the channel with PET-MAD, 10 runs (276 atoms): 872 to 1,686 s each on 16 vCPUs (AMD EPYC, Intel Xeon).", "r²SCAN relaxation of the stack in our DFT code, 10 runs (372 atoms): 216 to 773 s each on 16 vCPUs (AMD EPYC, Intel Xeon)."]}